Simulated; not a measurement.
{"formula": "Cu2CoBr4", "space_group": "I-42m", "property": "relaxed structure and formation energy", "method": {"name": "r²SCAN+U+rVV10 (U = 2.3 eV on Co)", "program": "dft", "known_error": "On oxides and halides with a U in our tests, it missed measured formation enthalpies by 0.03 eV per atom and volumes by 2% on average. Its competing phases and elements may have used any of our builds. Put on one zero, their energies agreed within 0.13 meV per atom in nine of ten, but about one magnetic run in fifty ended in another state."}, "notes": ["A learned potential took the relaxation's first steps, and DFT finished it. No distortion of lower symmetry was looked for, except any that an order of spins or orbitals brings, so the crystal may be unstable against one.", "The hull is built from a list of measured and predicted phases of these elements, in the same method. Most of those were relaxed by a learned potential and then loosely by DFT, which in a few left the potential's cell as it was.", "The energies of the metals with a U, and of O₂, F₂ and Cl₂, each have a shift that is fitted to measured formation enthalpies.", "The formation energy is relative to fcc Cu, Co's fitted energy and solid Br₂.", "Our list of phases has no other structure of this formula, so none was compared.", "r²SCAN binds monovalent Cu in halides too weakly against divalent Cu and the metal, by 0.3 to 0.5 eV for each Cu atom in our tests against measurement. So it makes the real CuCl, CuBr and CuI unstable, and halides with less Cu too stable.", "Its gap is called direct or indirect in the zone of the magnetic cell, which is twice as large as the crystal's primitive cell and folds its bands.", "In our tests on five chlorides and bromides, the gap in r²SCAN with a U was up to 1.5 eV too narrow.", "r²SCAN+U+rVV10 can choose the wrong magnetic order, or give one to a crystal that really has none."], "caution": "Some of these results are doubtful; see the notes after them.", "values": {"formation_energy_eV_per_atom": -0.459, "energy_above_hull_meV_per_atom": 34, "band_gap_eV": 1.46, "gap_is_direct": false, "least_direct_gap_eV": 1.49, "density_g_per_cm3": 4.92, "volume_Å3_per_atom": 24.38, "magnetic_order": "antiferromagnetic", "kind_of_order_is_decided_in_this_method": true, "net_moment_μB_per_formula_unit": 0.0, "dimensions_of_bonding": 3, "is_polar": false, "nearest_neighbours_Å": {"Co–Br": 2.42, "Cu–Br": 2.43}, "neighbours": {"Cu": "4 Br at 2.43 Å [CuBr₄ tetrahedron]", "Co": "4 Br at 2.42 Å [CoBr₄ tetrahedron, angles 107 to 114°]", "Br": "1 Co at 2.42 Å and 2 Cu at 2.43 Å"}, "shortest_distances_of_other_pairs_Å": {"Cu–Co": 3.9, "Cu–Cu": 3.96}, "lowest_mixture_of_other_formulas": [{"formula": "Cu3Br4", "space_group": "P-43m", "share_of_atoms": 0.5, "formation_energy_eV_per_atom": -0.405, "structure_is_from": "OQMD"}, {"formula": "CoBr2", "space_group": "P-3m1", "share_of_atoms": 0.429, "formation_energy_eV_per_atom": -0.679, "structure_is_from": "the Materials Project"}, {"formula": "Cu", "share_of_atoms": 0.071}], "energy_above_that_mixture_meV_per_atom": 34}, "structure": {"cell": {"a": 5.599, "c": 10.886}, "sites": [["Cu", "4d", 0, 0.5, 0.25], ["Co", "2a", 0, 0, 0], ["Br", "8i", 0.257, 0.257, 0.1209]], "relaxed_in": "r²SCAN+U+rVV10 (U = 2.3 eV on Co)", "before_relaxation": {"source": "a calculated one, made by putting other elements into a structure from the Materials Project or the Crystallography Open Database and relaxing it with the learned potential PET-OMat", "space_group": "I-42m", "cell": {"a": 5.682, "c": 11.132}, "sites": [["Cu", "4d", 0, 0.5, 0.25], ["Co", "2a", 0, 0, 0], ["Br", "8i", 0.2474, 0.2474, 0.123]]}}, "notes_on_the_results": {"notes": ["Through its 4 Br, Cu shares corners with 4 Cu (Cu–Br–Cu 109°) and 4 Co. Through its 4 Br, Co shares corners with 8 Cu.", "Occupations of the d shells' natural orbitals, out of 1 for each spin, with U = 2.3 eV on Co: Co, majority 1.00 × 5 and minority 0.99 × 2, 0.15, 0.13 × 2.", "The electrons with a U may settle in several states, and this is the lowest that a search found in this cell."]}, "run_times": {"relaxation_and_ground_state": ["r²SCAN+U+rVV10 single point, 12 runs (spin-polarised): from 10 s (7 atoms, 32 k-points, light settings) to 47 s (14 atoms, 32 k-points, light settings) on 4 vCPUs (Intel Xeon), summing to 4.8 min.", "r²SCAN+U+rVV10 single point, 2 runs (14 atoms, 128 k-points, spin-polarised): 28 to 34 s each on 16 vCPUs (Intel Xeon).", "r²SCAN+U+rVV10 search for the lowest filling of the orbitals, 2 runs (spin-polarised, light settings): 53 s (14 atoms, 15 k-points) and 55 s (7 atoms, 16 k-points) on 4 vCPUs (Intel Xeon).", "r²SCAN+U+rVV10 relaxation (7 atoms, 75 k-points, spin-polarised, 5 steps): 31 s on 4 vCPUs (Intel Xeon).", "r²SCAN+U+rVV10 single point (7 atoms, 32 k-points, light settings): 18 s on 4 vCPUs (Intel Xeon).", "r²SCAN+U+rVV10 single point with band energies, 2 runs (14 atoms, 128 k-points, spin-polarised): 25 s (bands at 67 k-points) and 48 s (bands at 26 k-points) on 16 vCPUs.", "Together these used 66 vCPU-minutes."]}}